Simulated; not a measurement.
{"material": "amorphous Si₄₁Te₅₉", "family": "selector and phase-change alloys", "design": {"base": "Te", "second": "Si", "second_percent": 41, "third": null, "third_percent": 0, "fourth": null, "fourth_percent": 0}, "nominal_atomic_percent": {"Si": 41.0, "Te": 59.0}, "method": "One cell of this glass, which learned potentials quenched from the melt and DFT then relaxed. One cell's values scatter about the glass's. The melts were cooled under a load, which was chosen to bring six trial glasses near their measured densities. So fast a quench leaves more disorder than a real glass has, and the composition may really crystallise or unmix. VASP then calculated the cells in r²SCAN+rVV10 at one k-point, without spin. A cell counts as relaxed if no force is over 0.15 eV/Å. A learned potential proposes how the ions follow a strain or a field, and directions in which it slides are pinned. That can leave one cell's modulus a fifth too high. The moduli are Voigt's averages, an upper bound. Neighbours are counted within 0.4 Å of the sum of their covalent radii but not across four-membered rings, and their means are over the atoms. The mean bond length averages each kind of bond's median. The formation energy is from the elements' crystals and molecules, whose runs had their own cutoff and k-meshes, with no correction. The electrons' responses are plain r²SCAN's. The spectrum is of independent electrons on a finer mesh, with the empty bands raised by HSE06's shift. Tauc's line is fitted where α is 100,000 to 400,000 per cm. The index is at 1550 nm, from that spectrum alone. The index leaves out the defects' absorption, below the Tauc gap or under 0.25 eV in r²SCAN. A nearly gapless cell's index can be a fifth from the others'.", "check_against_measurements": {"summary": "Against measurements on chalcogenide films and glasses, this method's mean error, and its root-mean-square error in a change, were: density 3% low and 4% (32 cases, and 1 with no value); Young's modulus 14% low and 20% (32 cases); index 7% high and 11% (18 cases); dielectric constant κ 4% high and 24% (8 cases, and 2 with no value); Tauc gap 22% low and 29% (27 cases). Over amorphous materials of all sorts, they were 1% high and 2% for 50 bond lengths, and 1% high and 13% for 53 coordination numbers. Between like materials the Tauc gap did no better than predicting no change. There were too few cases to judge dielectric constant κ. No formation energy or thermal conductivity was compared.", "properties": {"density": {"bar": "met", "least_change_taken_as_resolved": "10%"}, "Young's modulus": {"bar": "missed, with an error in a change of 20%, against a bar of 13% and 44% for predicting no change", "least_change_taken_as_resolved": "22%"}, "refractive index": {"bar": "missed, with an error in a change of 11%, against a bar of 3.5% and 22% for predicting no change", "least_change_taken_as_resolved": "13%"}, "mean bond length": {"bar": "missed, with an error in a change of 2.7% among films, against a bar of 2% and 22% for predicting no change", "least_change_taken_as_resolved": "4%"}, "mean coordination number": {"bar": "missed, with an error in a change of 13% (15% among films), against a bar of 10% and 69% for predicting no change", "least_change_taken_as_resolved": "17%"}}, "failed": {"Tauc gap, between like materials": "an error in a change of 29%, against a bar of 9% and 24% for predicting no change"}}, "atoms_in_the_cell": {"Si": 41, "Te": 59}, "density_g_per_cm3": 4.217, "youngs_modulus_gpa": 20.069, "mean_coordination": 2.82, "mean_bond_length_angstrom": 2.516, "formation_energy_ev_per_atom": 0.039, "static_dielectric_constant": 11.536, "refractive_index": 3.083, "tauc_gap_ev": 1.078, "bulk_modulus_gpa": 13.229, "shear_modulus_gpa": 8.046, "electronic_dielectric_constant": 8.772, "hse06_gap_between_levels_at_gamma_ev": 1.151, "failures": [], "structure_from_the_learned_potential": {"cubic_cell_side_angstrom": 15.052, "positions_angstrom": {"Si": [[13.516, 13.731, 5.739], [0.228, 1.26, 3.287], [10.576, 5.759, 9.41], [6.553, 10.207, 9.701], [2.453, 8.3, 0.97], [11.466, 1.129, 10.319], [0.988, 1.334, 8.473], [7.26, 13.743, 0.407], [5.531, 12.312, 9.644], [10.693, 11.57, 4.37], [2.06, 2.503, 4.184], [13.351, 8.291, 9.484], [11.973, 3.072, 2.306], [12.645, 4.64, 9.756], [5.302, 4.43, 3.726], [5.698, 0.489, 0.07], [8.886, 10.46, 10.009], [8.316, 13.857, 11.787], [4.127, 3.571, 12.68], [14.968, 12.884, 7.42], [0.092, 14.344, 9.275], [10.788, 5.133, 0.231], [5.295, 6.773, 10.681], [14.712, 2.379, 6.824], [3.728, 1.477, 5.466], [3.182, 12.207, 9.375], [14.065, 12.792, 3.628], [14.055, 7.369, 0.208], [3.878, 11.646, 1.824], [0.066, 10.664, 8.319], [12.866, 3.441, 7.769], [3.198, 0.906, 7.718], [13.346, 9.24, 2.869], [5.368, 8.304, 3.1], [3.519, 13.675, 7.61], [2.896, 13.76, 2.228], [0.49, 14.143, 2.302], [3.492, 3.487, 10.403], [13.797, 0.989, 5.118], [11.016, 8.047, 9.733], [8.435, 9.018, 5.997]], "Te": [[7.384, 6.646, 9.21], [5.573, 5.663, 12.89], [5.66, 3.053, 5.818], [2.056, 10.691, 0.361], [14.547, 6.202, 10.273], [9.178, 12.923, 13.984], [3.303, 5.868, 9.461], [6.14, 9.048, 7.474], [11.307, 9.09, 4.348], [10.471, 2.632, 0.285], [6.242, 2.166, 13.346], [9.791, 5.593, 6.979], [8.907, 6.509, 14.332], [11.458, 1.575, 4.259], [1.654, 13.335, 11.047], [14.403, 2.978, 1.613], [8.5, 14.777, 2.385], [1.064, 4.228, 5.777], [9.164, 1.168, 11.473], [9.304, 8.527, 1.116], [11.847, 12.608, 2.323], [14.008, 8.784, 7.084], [5.992, 13.301, 7.34], [1.837, 7.372, 3.256], [11.137, 13.154, 6.291], [14.803, 13.955, 0.005], [4.984, 1.827, 9.243], [4.916, 6.619, 4.96], [11.132, 5.493, 2.705], [8.838, 4.875, 10.951], [12.452, 3.029, 11.661], [4.326, 10.411, 4.036], [4.541, 14.48, 4.069], [8.21, 11.374, 4.769], [3.396, 3.548, 2.297], [0.132, 10.534, 3.981], [2.076, 3.391, 13.898], [7.208, 4.337, 2.067], [11.011, 1.733, 7.899], [14.204, 6.761, 2.772], [3.246, 14.926, 15.03], [7.798, 7.592, 3.246], [4.867, 7.622, 0.753], [9.388, 12.901, 9.767], [10.057, 9.148, 11.815], [2.5, 10.012, 8.349], [12.42, 5.315, 6.124], [1.098, 2.693, 10.591], [12.986, 14.154, 10.656], [12.894, 5.598, 13.952], [14.1, 10.407, 10.625], [6.069, 11.527, 0.518], [13.013, 9.671, 0.4], [10.234, 9.757, 7.985], [5.8, 13.632, 11.752], [5.229, 9.147, 11.556], [1.233, 7.103, 14.181], [6.363, 1.581, 2.383], [1.837, 13.227, 5.774]]}}, "structure_relaxed_by_dft": {"cubic_cell_side_angstrom": 15.064, "positions_angstrom": {"Si": [[13.564, 13.778, 5.71], [0.274, 1.258, 3.276], [10.61, 5.722, 9.376], [6.561, 10.2, 9.676], [2.428, 8.358, 0.925], [11.474, 1.111, 10.325], [0.972, 1.366, 8.482], [7.254, 13.757, 0.419], [5.532, 12.3, 9.656], [10.71, 11.64, 4.38], [2.068, 2.547, 4.149], [13.37, 8.259, 9.51], [12.006, 3.056, 2.286], [12.663, 4.598, 9.727], [5.296, 4.44, 3.814], [5.679, 0.481, 0.114], [8.895, 10.424, 10.028], [8.311, 13.839, 11.795], [4.122, 3.547, 12.725], [14.987, 12.914, 7.386], [0.092, 14.371, 9.226], [10.755, 5.115, 0.181], [5.324, 6.727, 10.664], [14.747, 2.408, 6.821], [3.682, 1.485, 5.458], [3.184, 12.234, 9.342], [14.11, 12.812, 3.612], [14.03, 7.385, 0.186], [3.897, 11.675, 1.844], [0.036, 10.699, 8.271], [12.878, 3.425, 7.736], [3.159, 0.909, 7.707], [13.307, 9.291, 2.883], [5.348, 8.29, 3.151], [3.52, 13.705, 7.596], [2.925, 13.795, 2.236], [0.526, 14.153, 2.286], [3.496, 3.436, 10.445], [13.856, 1.021, 5.111], [11.045, 8.002, 9.723], [8.49, 9.128, 5.933]], "Te": [[7.478, 6.702, 9.284], [5.569, 5.646, 12.893], [5.603, 3.055, 5.911], [2.051, 10.751, 0.354], [14.553, 6.156, 10.295], [9.168, 12.925, 13.994], [3.372, 5.762, 9.4], [6.222, 9.09, 7.407], [11.267, 9.133, 4.372], [10.501, 2.587, 0.271], [6.254, 2.168, 13.417], [9.797, 5.586, 6.951], [8.89, 6.589, 14.378], [11.509, 1.565, 4.246], [1.621, 13.333, 11.012], [14.436, 2.959, 1.6], [8.494, 14.764, 2.406], [1.065, 4.264, 5.758], [9.169, 1.138, 11.484], [9.399, 8.438, 1.277], [11.886, 12.636, 2.317], [14.023, 8.748, 7.103], [6.003, 13.347, 7.379], [1.781, 7.368, 3.176], [11.19, 13.208, 6.296], [14.806, 14.063, 15.053], [4.941, 1.73, 9.296], [4.809, 6.623, 5.015], [11.109, 5.476, 2.654], [8.902, 4.864, 10.981], [12.412, 3.03, 11.67], [4.276, 10.416, 4.04], [4.557, 14.507, 4.084], [8.228, 11.508, 4.768], [3.432, 3.62, 2.293], [0.124, 10.533, 4.007], [2.062, 3.411, 13.929], [7.259, 4.393, 2.201], [11.017, 1.713, 7.909], [14.147, 6.807, 2.776], [3.211, 14.967, 15.041], [7.768, 7.555, 3.366], [4.857, 7.629, 0.795], [9.414, 12.857, 9.796], [10.086, 9.102, 11.808], [2.481, 10.041, 8.319], [12.439, 5.311, 6.106], [1.092, 2.653, 10.649], [13.043, 14.195, 10.686], [12.893, 5.587, 13.946], [14.148, 10.384, 10.61], [6.096, 11.525, 0.543], [12.985, 9.69, 0.4], [10.27, 9.756, 8.01], [5.797, 13.627, 11.78], [5.138, 9.118, 11.459], [1.202, 7.117, 14.174], [6.398, 1.601, 2.436], [1.867, 13.214, 5.749]]}}, "run_times": ["melt and quench on a learned NEP in LAMMPS, and an anneal on PET-MAD-S 1.6, 6 runs (100 atoms): 1,072 to 1,658 s each on 4 vCPUs (AMD EPYC).", "r²SCAN+rVV10 relaxation in VASP, 6 runs (100 atoms): 478 to 1,079 s each on 16 vCPUs (AMD EPYC, Intel Xeon).", "r²SCAN response to a field in VASP, 4 runs (100 atoms): 1,056 to 3,291 s each on 16 vCPUs (AMD EPYC, Intel Xeon).", "r²SCAN+rVV10 force constants in VASP, 4 runs (100 atoms): 645 to 899 s each on 16 vCPUs (AMD EPYC, Intel Xeon).", "r²SCAN+rVV10 elastic constants in VASP, 6 runs (100 atoms): 870 to 4,505 s each on 16 vCPUs (AMD EPYC, Intel Xeon).", "HSE06 levels in VASP, 4 runs (100 atoms): 156 to 203 s each on 16 vCPUs (AMD EPYC, Intel Xeon).", "r²SCAN optical spectrum in VASP, 4 runs (100 atoms): 516 to 757 s each on 16 vCPUs (AMD EPYC, Intel Xeon)."]}